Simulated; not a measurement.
{"formula": "ScNbPt6", "space_group": "P4/mmm", "property": "relaxed structure and formation energy", "method": {"name": "r²SCAN", "program": "our DFT code", "known_error": "On alloys and other crystals with few anions or none in our tests, it missed measured formation enthalpies by 0.05 eV per atom and volumes by 1.5% on average. Its competing phases and elements may have used any of our builds. Put on one zero, their energies agreed within 0.13 meV per atom in nine of ten, but about one magnetic run in fifty ended in another state."}, "notes": ["A learned potential took the relaxation's first steps, and DFT finished it. No distortion of lower symmetry was looked for, except any that an order of spins or orbitals brings, so the crystal may be unstable against one.", "The values with spin–orbit coupling rest on a further run, with no atom moved. All the others leave it out. In our tests on six compounds, our DFT code and VASP differed by 0.01 eV per atom on average in the coupling's effect on the formation energy.", "The hull is built from a list of measured and predicted phases of these elements, in the same method. Most of those were relaxed by a learned potential and then loosely by DFT, which in a few left the potential's cell as it was.", "In our tests the cohesive energies of 22 transition metals missed by 0.4 eV per atom on average, and a compound carries its elements' errors in proportion.", "The states at the Fermi level are averaged over about 0.1 eV.", "A label such as Pt1 counts that element's sites, in the structure's order.", "The formation energy is relative to hcp Sc (ferromagnetic in r²SCAN, unlike the real metal; the moments lower that metal by about 40 meV per Sc atom), bcc Nb and fcc Pt.", "Our list of phases has no other structure of this formula, so none was compared."], "structure": {"cell": {"a": 3.974, "c": 7.97}, "sites": [["Sc", "1a", 0, 0, 0], ["Nb", "1b", 0, 0, 0.5], ["Pt", "1c", 0.5, 0.5, 0], ["Pt", "1d", 0.5, 0.5, 0.5], ["Pt", "4i", 0, 0.5, 0.2563]], "relaxed_in": "r²SCAN", "before_relaxation": {"source": "a calculated one from the Alexandria database", "space_group": "P4/mmm", "cell": {"a": 4.006, "c": 8.023}, "sites": [["Sc", "1a", 0, 0, 0], ["Nb", "1b", 0, 0, 0.5], ["Pt", "1c", 0.5, 0.5, 0], ["Pt", "1d", 0.5, 0.5, 0.5], ["Pt", "4i", 0, 0.5, 0.256]]}}, "values": {"formation_energy_eV_per_atom": -0.92, "energy_above_hull_meV_per_atom": 1, "cohesive_energy_eV_per_atom": 6.49, "band_gap_eV": 0.0, "states_at_fermi_level_per_eV_per_atom": 0.16, "unenhanced_sommerfeld_coefficient_mJ_per_K2_per_mol_of_atoms": 0.39, "density_g_per_cm3": 17.26, "volume_Å3_per_atom": 15.73, "magnetic_order": "none", "formation_energy_with_spin_orbit_eV_per_atom": -0.896, "band_gap_with_spin_orbit_eV": 0.0, "states_at_fermi_level_with_spin_orbit_per_eV_per_atom": 0.16, "dimensions_of_bonding": 3, "is_polar": false, "nearest_neighbours_Å": {"Nb–Pt": 2.78, "Pt–Pt": 2.78, "Sc–Pt": 2.81}, "neighbours": {"Sc": "12 Pt (4 at 2.81 and 8 at 2.85 Å) [cuboctahedron]", "Nb": "12 Pt (8 at 2.78 and 4 at 2.81 Å) [cuboctahedron]", "Pt1": "4 Sc at 2.81 Å and 8 Pt at 2.85 Å [cuboctahedron]", "Pt2": "8 Pt at 2.78 Å and 4 Nb at 2.81 Å [cuboctahedron]", "Pt3": "2 Nb at 2.78 Å, 8 Pt (2 at 2.78, 4 at 2.81 and 2 at 2.85 Å) and 2 Sc at 2.85 Å [cuboctahedron]"}, "shortest_distances_of_other_pairs_Å": {"Sc–Sc": 3.97, "Nb–Nb": 3.97, "Sc–Nb": 3.98}, "lowest_mixture_of_other_formulas": [{"formula": "NbPt3", "space_group": "Pmmn", "share_of_atoms": 0.5, "formation_energy_eV_per_atom": -0.724, "structure_is_from": "the Materials Project"}, {"formula": "ScPt3", "space_group": "Pm-3m", "share_of_atoms": 0.5, "formation_energy_eV_per_atom": -1.119, "structure_is_from": "the Materials Project"}], "energy_above_that_mixture_meV_per_atom": 1}, "notes_on_the_results": {"notes": ["No lower state came from starting with parallel or opposed spins.", "It has no gap, as the valence and conduction bands overlap, by at least 0.68 eV.", "With spin–orbit coupling it has no gap, as the valence and conduction bands overlap by at least 0.77 eV. Without it there is none, as they overlap by at least 0.68 eV. The two overlaps come from different k-points, so a change in them needn't all be the coupling's."]}, "run_times": {"relaxation_and_ground_state": ["The learned potential PET-MAD, first guess at the structure, which DFT may not use (8 atoms): 12 s on 4 vCPUs (AMD EPYC).", "Our DFT code, r²SCAN single point, 10 runs: from 8 s (8 atoms, 392 k-points, light settings) to 26 s (16 atoms, 147 k-points, spin-polarised, light settings) on 4 vCPUs (AMD EPYC), summing to 2.5 min.", "Our DFT code, r²SCAN single point, 2 runs (16 atoms, spin-polarised, light settings): 12 s (150 k-points) and 15 s (196 k-points) on 16 vCPUs (AMD EPYC).", "Our DFT code, r²SCAN relaxation (8 atoms, 294 k-points, 4 steps): 15 s on 4 vCPUs (AMD EPYC).", "Our DFT code, r²SCAN single point with band energies, 3 runs (8 atoms, 384 k-points): from 12 s (bands at 13 k-points) to 16 s (bands at 178 k-points) on 4 vCPUs (AMD EPYC), summing to 42 s.", "Our DFT code, r²SCAN single point with band energies (8 atoms, 384 k-points, bands at 514 k-points): 14 s on 16 vCPUs (AMD EPYC).", "Our DFT code, r²SCAN single point with density of states (8 atoms, 144 k-points, 1,152-point k-mesh for the density of states): 19 s on 4 vCPUs (AMD EPYC).", "Our DFT code, r²SCAN+SOC single point with density of states (8 atoms, 144 k-points, 1,152-point k-mesh for the density of states): 16 s on 16 vCPUs (AMD EPYC).", "Our DFT code, r²SCAN+SOC single point with band energies (8 atoms, 144 k-points, bands at 12 k-points): 21 s on 4 vCPUs (AMD EPYC).", "Together these used 32 vCPU-minutes."]}}